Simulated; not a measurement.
{"material": "amorphous SiO₂/largely crystalline HfO₂ with an oxide layer of 50% Sr and 50% V", "family": "dipole layers between amorphous silica and largely crystalline hafnia", "design": {"dopant": "V", "codopant": "Sr", "share": 50}, "added_cations_1e14_per_cm2": {"Sr": 3.63, "V": 3.63}, "method": "Learned potentials made this structure. NEP89 quenched the two films, and PET-MAD relaxed them, and then, with every mass set to 25 u, melted the middle of the stack at 5000 K, held it at 3200 K for 4.5 ps, cooled it to 1400 K in 9 ps and then to 100 K, and relaxed it. r²SCAN at 500 eV (PAW, Γ point, dipole correction) then relaxed it for up to 12 steps, towards 0.12 eV/Å. Atoms tagged 0 stayed where the potentials put them, and those tagged 2 moved as one body. The undoped stacks' and crystalline oxides' values were calculated beforehand in the DFT code, with the same PAW files. A threshold shift is the vacuum step of a blank, which is the same stack with a layer of HfO₂, less this stack's.", "check_against_measurements": "This method missed its check: for six elements, differences between mean shifts were 0.32 V off, where 0.25 was allowed and predicting no change gives 0.44. That supports a large change's direction, and not its size. The other quantities are unchecked. Measured with Sr alone, in other stacks: the most negative of five caps of unknown dose (Kirsch et al., Applied Physics Letters, 2008), whose shifts were 0.25 to 0.6 V in size (Sivasubramani et al., VLSI Symposium 2007). No measured shift was compared for V.", "limits": "There is no silicon channel, gate metal or fixed charge, and the layer was put at the interface by hand. The potentials have no explicit long-range electrostatics. PET-MAD's energies favour large dipoles more than r²SCAN's do, so it probably exaggerates differences between layers. The slab's free faces can set its gap. The melt's height is fixed by an assumed volume for each oxide, which the added thickness mostly repeats.", "note": "This is one small glass. Its step scatters from glass to glass by 0.6 to 1.2 V, depending on the layer, so only the mean of many is a prediction. A state's shares are as the DFT code divides it among the atoms, and another division would give other shares.", "zero_of_the_shifts": "The blank only adds HfO₂ to HfO₂, which should shift nothing, yet its vacuum step lies 0.26 ± 0.05 V from that of the stack with no layer, for an unknown cause. So the zero of these shifts is unsure by about that much, and those from the blank were mostly more negative than the measured ones.", "threshold_shift_of_all_cells_V": {"mean": -0.648, "standard_error": 0.08, "cells": 126, "mean_from_the_stack_with_no_layer": -0.387}, "r2SCAN": {"vacuum_step_hafnia_less_silica_eV": -0.215, "slab_gap_eV": 1.802, "highest_filled_state_shares": {"O": 0.95, "Si": 0.0, "Hf": 0.05, "V": 0.0, "Sr": 0.0}, "lowest_empty_state_shares": {"O": 0.26, "Si": 0.01, "Hf": 0.01, "V": 0.72, "Sr": 0.0}, "threshold_shift_V": -0.93, "largest_force_left_eV_per_angstrom": 0.097, "dopants": {"Sr": {"effective_coordination_number": 5.5, "oxygen_bond_angstrom": 2.543, "share_of_its_oxygens_on_Si": 0.55, "share_of_its_oxygens_on_Hf": 0.4}, "V": {"effective_coordination_number": 3.83, "oxygen_bond_angstrom": 1.724, "share_of_its_oxygens_on_Si": 0.38, "share_of_its_oxygens_on_Hf": 0.31}}, "Si_O_Si_bridges": 40, "oxygens_on_one_Si": 16, "O_O_bonds": 0}, "structure_from_the_learned_potentials": {"cell_angstrom": [10.5, 10.5, 29.0], "elements": "O O O O O O O O O Si O O Si Si O Si Si Si O O O O O O O Si O O O O O Si O O O O O O O O O O Si Si Si O Si O O O Si O O O Si Si O O Si Si Si O Si O Si Si O O Si O Si Si O Hf O O Hf Hf Hf O O Hf Hf O O O O Hf O O O O Hf Hf Hf Hf Hf O O O O Hf Hf O O O Hf O Hf O O O Hf Hf O O Hf O O Hf O Hf O O O Hf Hf O O O O O O Hf O O O O O O O O O O O O O O O O O O V O O O O Sr O V O V Sr Sr Sr V", "tags": "0110111011010100010100100010011100100001110011011111110100010000010011112111221212211112112211111122211222221222112122222212122111112212221211111111111111111111111111", "positions_angstrom": [[2.528, 2.356, 7.568], [2.624, 8.367, 10.87], [9.254, 0.818, 9.988], [9.384, 2.866, 5.295], [1.853, 4.343, 14.221], [4.297, 2.012, 10.109], [7.563, 6.095, 14.56], [5.701, 1.542, 7.953], [2.763, 0.438, 11.471], [2.353, 8.715, 9.258], [9.777, 0.232, 5.564], [10.43, 3.838, 12.0], [1.121, 2.605, 8.342], [1.744, 4.891, 15.828], [4.651, 5.591, 5.025], [5.046, 5.304, 8.179], [5.757, 1.38, 6.34], [10.031, 9.985, 9.488], [10.267, 6.33, 7.38], [8.556, 1.954, 12.196], [6.161, 8.542, 7.682], [0.676, 4.146, 8.185], [4.744, 9.366, 12.406], [8.3, 8.687, 6.013], [2.06, 7.514, 8.166], [2.782, 2.344, 5.949], [2.39, 9.072, 13.414], [6.246, 7.569, 5.239], [6.214, 5.723, 7.147], [9.704, 8.995, 10.767], [1.157, 9.83, 9.288], [9.447, 4.909, 11.332], [2.756, 3.814, 5.261], [6.211, 10.37, 5.866], [7.032, 2.308, 10.038], [10.495, 1.789, 7.5], [9.468, 9.701, 8.019], [2.093, 6.323, 5.856], [4.251, 1.66, 5.727], [3.809, 9.201, 8.722], [1.559, 2.204, 9.871], [5.859, 8.652, 10.205], [6.706, 8.83, 6.185], [8.045, 3.649, 5.881], [3.105, 9.471, 12.062], [7.181, 8.367, 12.507], [3.29, 5.213, 5.844], [9.641, 8.329, 13.687], [2.86, 3.008, 12.07], [4.742, 6.671, 9.009], [2.861, 1.932, 10.84], [5.492, 4.062, 9.067], [6.928, 0.161, 11.371], [9.93, 6.407, 11.87], [1.117, 7.121, 6.894], [7.96, 1.303, 10.884], [1.428, 1.684, 5.3], [7.371, 4.934, 5.053], [9.78, 4.975, 8.146], [2.541, 2.956, 13.667], [6.162, 5.963, 5.542], [6.855, 2.518, 5.904], [9.676, 9.382, 6.448], [8.59, 4.231, 7.321], [10.389, 1.69, 5.868], [5.132, 8.243, 8.858], [3.717, 4.89, 7.374], [0.492, 8.458, 6.203], [6.17, 9.284, 11.613], [9.337, 4.994, 9.714], [5.612, 2.464, 9.282], [4.753, 10.085, 17.381], [3.5, 9.067, 23.975], [9.951, 2.41, 13.462], [6.161, 3.792, 13.97], [9.484, 0.659, 14.392], [1.751, 2.666, 23.545], [1.751, 7.915, 23.542], [3.68, 4.395, 18.667], [7.002, 6.626, 23.911], [3.628, 5.516, 20.337], [3.5, 5.251, 22.444], [5.251, 7.914, 23.543], [1.427, 6.422, 15.519], [8.74, 5.556, 18.133], [3.178, 2.656, 19.502], [7.122, 5.437, 20.267], [0.004, 0.001, 22.444], [10.399, 8.018, 20.158], [3.289, 8.002, 19.875], [10.498, 3.817, 23.968], [5.25, 9.381, 22.155], [10.37, 4.237, 18.573], [5.025, 1.36, 19.628], [5.039, 7.177, 19.871], [10.476, 9.261, 18.431], [6.925, 4.505, 18.485], [8.661, 8.153, 18.172], [0.002, 6.627, 23.911], [3.502, 1.377, 23.917], [1.751, 4.13, 22.153], [7.218, 9.513, 18.688], [1.897, 1.093, 19.606], [8.753, 9.385, 22.151], [1.753, 1.404, 21.963], [8.754, 6.656, 21.957], [8.751, 2.664, 23.538], [0.002, 9.068, 23.969], [9.019, 1.492, 19.837], [6.998, 3.815, 23.964], [5.248, 1.402, 21.957], [7.002, 1.375, 23.908], [8.718, 6.869, 19.864], [1.652, 6.883, 19.774], [5.251, 6.653, 21.96], [1.765, 5.098, 18.685], [5.249, 2.665, 23.538], [8.75, 4.134, 22.15], [8.756, 1.405, 21.955], [0.0, 5.25, 22.443], [1.753, 6.652, 21.96], [7.001, 10.499, 22.442], [0.316, 2.54, 19.512], [3.501, 3.818, 23.971], [8.939, 3.77, 14.508], [7.0, 5.25, 22.443], [3.501, 10.5, 22.448], [10.314, 5.436, 20.258], [4.375, 9.675, 15.9], [6.069, 0.528, 17.814], [5.546, 3.234, 19.174], [5.934, 4.064, 16.572], [1.754, 9.379, 22.151], [8.752, 7.917, 23.539], [6.98, 0.445, 20.231], [3.501, 6.626, 23.915], [0.001, 1.376, 23.915], [5.248, 4.132, 22.148], [6.969, 8.076, 20.115], [7.001, 9.066, 23.968], [8.424, 3.121, 18.819], [3.708, 0.612, 18.074], [1.216, 0.25, 17.947], [7.979, 7.152, 10.414], [5.246, 5.824, 18.364], [4.601, 5.714, 14.765], [0.45, 4.234, 16.601], [3.178, 4.412, 16.553], [3.542, 0.203, 20.435], [8.847, 0.21, 18.357], [7.959, 4.798, 12.05], [7.712, 9.134, 15.511], [4.844, 4.18, 15.283], [1.404, 1.826, 13.923], [10.321, 9.208, 16.167], [3.873, 2.765, 14.575], [0.079, 0.136, 20.3], [9.599, 6.74, 16.166], [1.139, 7.711, 18.02], [9.217, 9.515, 14.873], [5.317, 8.732, 18.206], [8.757, 7.794, 11.619], [5.699, 8.03, 14.697], [1.417, 6.889, 13.211], [2.031, 10.388, 15.579], [7.617, 4.632, 13.782]]}, "structure_after_r2SCAN": {"cell_angstrom": [10.5, 10.5, 29.0], "elements": "O O O O O O O O O Si O O Si Si O Si Si Si O O O O O O O Si O O O O O Si O O O O O O O O O O Si Si Si O Si O O O Si O O O Si Si O O Si Si Si O Si O Si Si O O Si O Si Si O Hf O O Hf Hf Hf O O Hf Hf O O O O Hf O O O O Hf Hf Hf Hf Hf O O O O Hf Hf O O O Hf O Hf O O O Hf Hf O O Hf O O Hf O Hf O O O Hf Hf O O O O O O Hf O O O O O O O O O O O O O O O O O O V O O O O Sr O V O V Sr Sr Sr V", "tags": "0110111011010100010100100010011100100001110011011111110100010000010011112111221212211112112211111122211222221222112122222212122111112212221211111111111111111111111111", "positions_angstrom": [[2.528, 2.356, 7.568], [2.663, 8.402, 10.784], [9.333, 0.935, 9.87], [9.384, 2.866, 5.295], [1.718, 4.297, 14.051], [4.322, 1.969, 10.102], [7.392, 6.235, 14.389], [5.701, 1.542, 7.953], [2.687, 0.458, 11.451], [2.377, 8.758, 9.19], [9.777, 0.232, 5.564], [10.357, 3.941, 11.937], [1.121, 2.605, 8.342], [1.592, 4.893, 15.636], [4.651, 5.591, 5.025], [5.046, 5.304, 8.179], [5.757, 1.38, 6.34], [10.096, 10.065, 9.45], [10.267, 6.33, 7.38], [8.545, 1.916, 12.127], [6.161, 8.542, 7.682], [0.676, 4.146, 8.185], [4.75, 9.55, 12.287], [8.3, 8.687, 6.013], [2.06, 7.514, 8.166], [2.782, 2.344, 5.949], [2.428, 8.974, 13.321], [6.246, 7.569, 5.239], [6.214, 5.723, 7.147], [9.832, 9.151, 10.784], [1.213, 9.9, 9.17], [9.422, 5.077, 11.31], [2.756, 3.814, 5.261], [6.211, 10.37, 5.866], [7.077, 2.406, 9.974], [10.495, 1.789, 7.5], [9.468, 9.701, 8.019], [2.093, 6.323, 5.856], [4.251, 1.66, 5.727], [3.83, 9.226, 8.636], [1.551, 2.197, 9.849], [5.783, 8.51, 10.234], [6.706, 8.83, 6.185], [8.045, 3.649, 5.881], [3.11, 9.498, 11.998], [7.16, 8.543, 12.492], [3.29, 5.213, 5.844], [9.443, 8.608, 13.572], [2.831, 3.048, 11.964], [4.691, 6.668, 8.97], [2.862, 1.924, 10.793], [5.45, 4.065, 9.079], [6.977, 0.135, 11.005], [9.96, 6.533, 11.926], [1.117, 7.121, 6.894], [8.011, 1.347, 10.75], [1.428, 1.684, 5.3], [7.371, 4.934, 5.053], [9.78, 4.975, 8.146], [2.446, 2.925, 13.538], [6.162, 5.963, 5.542], [6.855, 2.518, 5.904], [9.676, 9.382, 6.448], [8.59, 4.231, 7.321], [10.389, 1.69, 5.868], [5.115, 8.228, 8.838], [3.717, 4.89, 7.374], [0.492, 8.458, 6.203], [6.173, 9.353, 11.507], [9.348, 5.145, 9.689], [5.622, 2.472, 9.278], [4.656, 10.25, 17.041], [3.31, 9.155, 23.678], [9.854, 2.533, 13.415], [5.956, 3.963, 13.64], [9.271, 0.904, 14.472], [1.561, 2.754, 23.248], [1.562, 8.003, 23.245], [3.516, 4.483, 18.408], [6.813, 6.714, 23.614], [3.431, 5.622, 20.042], [3.31, 5.339, 22.147], [5.061, 8.002, 23.246], [1.287, 6.414, 15.266], [8.582, 5.643, 17.82], [3.012, 2.755, 19.25], [6.944, 5.526, 19.96], [-0.185, 0.089, 22.147], [10.248, 8.091, 19.921], [3.126, 8.094, 19.562], [10.309, 3.905, 23.671], [5.06, 9.469, 21.858], [10.179, 4.307, 18.305], [4.849, 1.452, 19.319], [4.874, 7.279, 19.579], [10.32, 9.365, 18.25], [6.764, 4.61, 18.187], [8.541, 8.235, 17.916], [-0.188, 6.715, 23.614], [3.313, 1.465, 23.62], [1.562, 4.218, 21.856], [7.069, 9.598, 18.341], [1.704, 1.228, 19.394], [8.564, 9.473, 21.854], [1.564, 1.492, 21.666], [8.565, 6.744, 21.66], [8.561, 2.752, 23.24], [-0.188, 9.156, 23.672], [8.804, 1.579, 19.552], [6.808, 3.903, 23.667], [5.058, 1.49, 21.66], [6.812, 1.463, 23.611], [8.551, 6.957, 19.579], [1.496, 6.955, 19.481], [5.061, 6.741, 21.662], [1.582, 5.18, 18.363], [5.06, 2.753, 23.241], [8.561, 4.222, 21.853], [8.567, 1.493, 21.658], [-0.189, 5.338, 22.146], [1.564, 6.74, 21.662], [6.812, 10.587, 22.145], [0.109, 2.63, 19.26], [3.311, 3.906, 23.673], [8.729, 3.889, 14.361], [6.81, 5.338, 22.145], [3.311, 10.588, 22.151], [10.139, 5.513, 19.963], [4.281, 9.86, 15.555], [5.964, 0.663, 17.501], [5.366, 3.326, 18.812], [5.816, 4.281, 16.225], [1.564, 9.467, 21.854], [8.563, 8.005, 23.242], [6.804, 0.526, 19.918], [3.311, 6.713, 23.617], [-0.188, 1.464, 23.617], [5.059, 4.22, 21.851], [6.792, 8.173, 19.788], [6.812, 9.154, 23.671], [8.237, 3.214, 18.542], [3.593, 0.752, 17.729], [1.096, 0.316, 17.747], [8.065, 7.357, 10.464], [5.07, 5.922, 18.078], [4.309, 5.823, 14.408], [0.315, 4.173, 16.343], [3.059, 4.471, 16.303], [3.361, 0.298, 20.126], [8.703, 0.302, 18.066], [7.902, 4.955, 11.918], [7.522, 9.306, 15.506], [4.673, 4.316, 14.996], [1.298, 1.804, 13.756], [10.159, 9.343, 16.003], [3.788, 2.789, 14.43], [-0.125, 0.225, 20.028], [9.515, 6.89, 15.91], [0.954, 7.8, 17.742], [9.0, 9.734, 14.817], [5.167, 8.854, 17.834], [8.839, 7.999, 11.683], [5.571, 8.108, 14.569], [1.743, 6.675, 12.976], [1.912, 10.404, 15.441], [7.444, 4.771, 13.611]]}, "run_times": ["melt and quench of 2 cells with the learned potential PET-MAD, 64 runs (166 atoms): 2,007 to 5,670 s each on 4 vCPUs (AMD EPYC, Intel Xeon).", "r²SCAN relaxation, 128 runs (166 atoms): 115 to 1,144 s each on 16 vCPUs (AMD EPYC, Intel Xeon).", "HSE06 single point, 4 runs (166 atoms): 723 to 1,045 s each on 16 vCPUs (AMD EPYC, Intel Xeon)."]}